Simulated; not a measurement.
{"formula": "BeSnAs2", "space_group": "I-42d", "property": "point defect", "of": {"defect": "As vacancy"}, "method": {"name": "DD-RSH-CAM supercell at one k-point, with the atoms held where r²SCAN left them after a search in PBEsol, and corrected for its size", "program": "VASP 6.6.1, with our DFT code for the band gap and the permittivities, our DFT code for the step to the valence-band top, and pydefect 0.10.1 for the correction", "known_error": "Seven anion vacancies' levels were 0.2 eV from measured ones on average. Any check of this hybrid's levels against measurement, here or in the notes, used r²SCAN's step from the supercell's highest filled level to the valence-band top. None was repeated with the hybrid's own step, which is used here. That step is calculated in our DFT code, and is taken to be the same in VASP."}, "notes": ["Charges from +3 to −1 were calculated, in a supercell of 48 atoms whose images lie 10.5 Å apart. There, at one mean-value k-point, away from Γ, VASP relaxed twelve defect structures with PBEsol, and then, with r²SCAN, the best at each charge that the defect held. A relaxation stops, often at its first step in the second functional, once it is predicted to gain under 4 meV more in the first or 8 meV in the second, and that gain is counted. One that runs out of steps may have up to 50 meV left. The size correction (after Kumagai and Oba) uses a static permittivity of 13.2 to 13.3 by axis.", "The remaining notes are on the crystal's structure and ground state.", "With spin–orbit coupling a gap in r²SCAN is usually too narrow, so it needn't be nearer the real one than the gap without."], "values": {"host_band_gap_eV": 1.33, "stable_charges": [1, 0, -1], "transition_levels": [{"charges": "+1/0", "above_valence_band_eV": 0.36, "below_conduction_band_eV": 0.97}, {"charges": "0/-1", "above_valence_band_eV": 0.75, "below_conduction_band_eV": 0.58}]}, "structure": {"cell": {"a": 5.613, "c": 11.295}, "sites": [["Be", "4a", 0, 0, 0], ["Sn", "4b", 0, 0, 0.5], ["As", "8d", 0.1974, 0.25, 0.125]], "relaxed_in": "r²SCAN", "starting_structure": "a calculated one from the Materials Project"}, "ground_state": {"method": "r²SCAN", "program": "our DFT code", "energy_above_hull_meV_per_atom": 0, "magnetic_order": "none"}, "notes_on_the_results": {"notes": ["VASP then ran DD-RSH-CAM on three of the defect's structures and on the perfect cell, with the atoms held. Those are the states that were stable in r²SCAN or might become so, and the hybrid hasn't tested any other charge. The valence-band top is the perfect cell's highest level, moved by DD-RSH-CAM's own step from its k-point to the true top, and the gap of 1.3 eV is DD-RSH-CAM's by our DFT code. These values leave out spin–orbit coupling, which narrows the ground state's gap by 0.11 eV. The step from the perfect cell's highest filled level to the valence-band top is 0.61 eV, by two DD-RSH-CAM runs in our DFT code on r²SCAN's structures: the perfect supercell at its one k-point, and the crystal's own cell on a k-mesh. Having only one k-point shifts that level, usually downwards through the exact exchange, and counting the step from it cancels that error. DD-RSH-CAM's share of exact exchange falls from 100% at short range to 9% at long range, which is the inverse of the crystal's electronic permittivity, and is half way between at 0.4 Å.", "As the Fermi level rises through the gap, the defect's charge goes from +1 to 0, then −1. (+1/0) lies 0.36 eV above the valence-band top and 0.97 eV below the conduction-band bottom. (0/−1) lies 0.75 eV above the valence-band top and 0.58 eV below the conduction-band bottom.", "Counting from the valence-band top, the study from r²SCAN's energies, in HSE06's gap of 1.3 eV, has (+1/0) at 0.29 eV; (0/−1) at 0.72 eV. That puts (+1/0) 1.04 eV and (0/−1) 0.62 eV below HSE06's conduction-band bottom.", "At a charge of +1, its 2 nearest Be (at first 2.28 Å away) move about 0.5 Å outwards, and its 2 nearest Sn (at first 2.62 Å away) move about 0.25 Å inwards. At a charge of 0, with one unpaired electron and 69% of the atoms' spin on two Sn and two As, its 2 nearest Be (at first 2.28 Å away) move about 0.45 Å outwards, and its 2 nearest Sn (at first 2.62 Å away) move about 0.35 Å inwards. At a charge of −1, its 2 nearest Be (at first 2.28 Å away) move about 0.4 Å outwards, and its 2 nearest Sn (at first 2.62 Å away) move about 0.4 Å inwards.", "The remaining notes are on the crystal's structure and ground state.", "At its size, the gap in r²SCAN is typically 20 to 40% too narrow, by our tests, and can be under half the real one."]}, "run_times": {"this_property": ["Our DFT code, r²SCAN DFPT permittivity and Born charges with their ground state (8 atoms, 147 k-points, 8×8×8 k-mesh for the density and further k-points of its own for the field's response): 7.1 min on 4 vCPUs (Intel Xeon Platinum 8488C).", "Our DFT code, RPA@r²SCAN dielectric matrix at one q-point with its ground state (8 atoms, 4 k-points, 742 empty bands, 150 eV screening cutoff): 17 s on 16 vCPUs (AMD EPYC).", "Our DFT code, DD-RSH-CAM single point (8 atoms, 75 k-points): 29 s on 16 vCPUs (AMD EPYC).", "Our DFT code, DD-RSH-CAM's screened stand-in single point with band energies, 2 runs (8 atoms, 75 k-points, bands at 1 k-point): 35 to 43 s each on 16 vCPUs (AMD EPYC).", "Our DFT code, r²SCAN single point (8 atoms, 75 k-points): 9 s on 4 vCPUs (Intel Xeon Platinum 8375C).", "Our DFT code, HSE06 single point with band energies, 2 runs (8 atoms, 75 k-points, bands at 1 k-point): 29 s each on 16 vCPUs.", "Our DFT code, r²SCAN single point with band energies (8 atoms, 5×5×5 k-mesh, bands at 4 k-points): 6 s on 4 vCPUs (AMD EPYC).", "Our DFT code, r²SCAN DFPT Γ-point phonons, permittivity and Born charges with their ground state (8 atoms, 147 k-points, 8×8×8 k-mesh for the density and further k-points of its own for the field's response): 5.8 min on 4 vCPUs (Intel Xeon Platinum 8375C).", "pydefect, finite-size charge corrections, 13 runs: 2 to 3 s each on 4 vCPUs (AMD EPYC), summing to 30 s.", "Our DFT code, DD-RSH-CAM single point of the perfect supercell for the step to the valence-band top (48 atoms, 1 k-point): 22 s on 16 vCPUs (Intel Xeon).", "Our DFT code, DD-RSH-CAM single point with band edges for the step to the valence-band top (8 atoms, 125 k-points): 23 s on 16 vCPUs (Intel Xeon).", "Its runs, timed or not, include those on the perfect crystal, and the semilocal search for the defect's structures."]}}